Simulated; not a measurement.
{"material": "amorphous SiO₂/largely crystalline HfO₂ with an oxide layer of 75% P and 25% La", "family": "dipole layers between amorphous silica and largely crystalline hafnia", "design": {"dopant": "La", "codopant": "P", "share": 75}, "added_cations_1e14_per_cm2": {"La": 1.81, "P": 5.44}, "method": "Learned potentials made this structure. NEP89 quenched the two films, and PET-MAD relaxed them, and then, with every mass set to 25 u, melted the middle of the stack at 5000 K, held it at 3200 K for 4.5 ps, cooled it to 1400 K in 9 ps and then to 100 K, and relaxed it. r²SCAN at 500 eV (PAW, Γ point, dipole correction) then relaxed it for up to 12 steps, towards 0.12 eV/Å. Atoms tagged 0 stayed where the potentials put them, and those tagged 2 moved as one body. The undoped stacks' and crystalline oxides' values were calculated beforehand in the DFT code, with the same PAW files. A threshold shift is the vacuum step of a blank, which is the same stack with a layer of HfO₂, less this stack's. In trials with P alone, no chain of bonds joined the silica to the hafnia in 3 of 16 cells. The shift of such a cell is that of two separate faces with the oxide between them, and not of a bonded gate stack.", "check_against_measurements": "This method missed its check: for six elements, differences between mean shifts were 0.32 V off, where 0.25 was allowed and predicting no change gives 0.44. That supports a large change's direction, and not its size. The other quantities are unchecked. No measured shift was compared for P.", "limits": "There is no silicon channel, gate metal or fixed charge, and the layer was put at the interface by hand. The potentials have no explicit long-range electrostatics. PET-MAD's energies favour large dipoles more than r²SCAN's do, so it probably exaggerates differences between layers. The slab's free faces can set its gap. The melt's height is fixed by an assumed volume for each oxide, which the added thickness mostly repeats.", "note": "This is one small glass. Its step scatters from glass to glass by 0.6 to 1.2 V, depending on the layer, so only the mean of many is a prediction. A state's shares are as the DFT code divides it among the atoms, and another division would give other shares.", "zero_of_the_shifts": "The blank only adds HfO₂ to HfO₂, which should shift nothing, yet its vacuum step lies 0.26 ± 0.05 V from that of the stack with no layer, for an unknown cause. So the zero of these shifts is unsure by about that much, and those from the blank were mostly more negative than the measured ones.", "threshold_shift_of_all_cells_V": {"mean": -0.51, "standard_error": 0.103, "cells": 127, "mean_from_the_stack_with_no_layer": -0.246}, "r2SCAN": {"vacuum_step_hafnia_less_silica_eV": -0.716, "slab_gap_eV": 4.412, "highest_filled_state_shares": {"O": 0.95, "Si": 0.0, "Hf": 0.05, "La": 0.0, "P": 0.0}, "lowest_empty_state_shares": {"O": 0.4, "Si": 0.0, "Hf": 0.6, "La": 0.0, "P": 0.0}, "threshold_shift_V": -0.746, "largest_force_left_eV_per_angstrom": 0.126, "dopants": {"La": {"effective_coordination_number": 5.73, "oxygen_bond_angstrom": 2.446, "share_of_its_oxygens_on_Si": 0.54, "share_of_its_oxygens_on_Hf": 0.23}, "P": {"effective_coordination_number": 3.9, "oxygen_bond_angstrom": 1.534, "share_of_its_oxygens_on_Si": 0.22, "share_of_its_oxygens_on_Hf": 0.52}}, "Si_O_Si_bridges": 43, "oxygens_on_one_Si": 10, "O_O_bonds": 0}, "structure_from_the_learned_potentials": {"cell_angstrom": [10.5, 10.5, 30.0], "elements": "O Si O O O O O O O O O O O Si Si Si O O Si Si O O O O Si Si O Si Si O Si O Si O O O O Si O Si Si O O O Si O O O O O Si O O O O O O O Si O Si O Si O O Si Si Si Si O O O Hf O O Hf Hf O O O O O O O O O O O O Hf O O O Hf O Hf O O O O O O Hf O Hf O O Hf Hf Hf O O Hf O O O Hf Hf O O O O Hf O Hf Hf O Hf O Hf O Hf O O Hf Hf O O O Hf O O O Hf La O O O P P O O O P P O O O O O O O O P O O P O O La", "tags": "01100111000100001100110111110001100100111000001010010110000111100011001111121122222111212221111211212221112211212222112211212122112221122211121211111111111111111111111111", "positions_angstrom": [[9.02, 7.674, 6.018], [10.388, 9.477, 13.79], [3.341, 7.115, 10.718], [6.569, 7.898, 8.628], [5.704, 0.952, 7.669], [3.681, 8.12, 13.257], [7.171, 5.941, 12.66], [2.509, 1.94, 9.449], [7.184, 9.766, 6.08], [5.627, 4.313, 5.452], [6.888, 3.154, 7.336], [1.32, 3.782, 11.336], [9.786, 10.264, 5.977], [10.114, 6.482, 6.356], [3.222, 9.884, 6.298], [6.782, 3.162, 5.708], [5.687, 9.999, 13.11], [4.48, 5.684, 12.634], [4.653, 4.762, 6.717], [9.652, 3.538, 5.992], [5.932, 6.002, 10.395], [0.928, 6.254, 10.533], [3.261, 10.345, 7.85], [5.799, 2.976, 9.655], [5.938, 4.953, 13.116], [2.339, 6.264, 9.74], [1.978, 10.014, 10.298], [6.905, 6.911, 11.395], [9.175, 4.836, 8.614], [6.327, 1.685, 5.218], [5.993, 0.391, 6.146], [7.132, 9.964, 10.358], [4.145, 9.656, 13.486], [0.166, 2.249, 5.851], [3.303, 5.57, 6.293], [9.94, 5.291, 12.523], [5.41, 5.811, 7.683], [2.508, 6.942, 6.71], [5.416, 1.138, 11.277], [5.31, 2.724, 11.166], [7.721, 8.78, 9.4], [2.224, 7.022, 8.302], [3.272, 8.268, 6.218], [9.987, 6.098, 7.948], [8.67, 9.215, 6.508], [1.891, 0.118, 5.677], [8.125, 7.651, 10.6], [4.352, 3.371, 7.554], [6.137, 3.594, 12.227], [10.084, 5.055, 5.546], [0.534, 0.724, 6.38], [9.691, 4.359, 10.043], [1.067, 7.062, 5.998], [4.824, 1.945, 15.122], [5.562, 4.607, 14.601], [8.748, 9.251, 8.13], [8.274, 3.358, 5.136], [9.363, 3.619, 7.576], [5.638, 2.512, 8.143], [3.756, 3.128, 11.427], [6.601, 0.168, 11.778], [5.699, 7.928, 11.783], [0.192, 4.939, 11.165], [4.597, 10.316, 5.578], [0.81, 0.624, 8.01], [6.348, 6.304, 8.883], [2.526, 3.306, 10.362], [4.261, 7.187, 12.041], [2.168, 0.381, 8.899], [7.698, 5.417, 8.878], [7.747, 0.824, 12.627], [2.801, 4.698, 9.498], [0.278, 7.584, 19.53], [8.96, 8.196, 16.099], [7.118, 8.502, 21.171], [2.073, 0.685, 24.431], [2.22, 9.939, 20.706], [0.506, 6.094, 20.953], [3.822, 7.084, 24.863], [3.822, 9.891, 24.803], [7.32, 9.893, 24.811], [7.324, 1.834, 24.861], [3.822, 4.641, 24.808], [6.672, 8.258, 15.216], [7.338, 3.917, 21.163], [1.282, 5.818, 18.567], [9.062, 4.688, 22.855], [0.462, 8.116, 17.484], [9.071, 7.409, 23.047], [9.071, 0.687, 24.433], [5.571, 9.936, 22.85], [3.182, 0.003, 12.462], [7.084, 0.408, 19.588], [5.745, 9.926, 20.733], [0.474, 8.9, 21.035], [2.072, 5.936, 24.435], [8.052, 6.056, 15.185], [4.128, 0.588, 20.323], [9.061, 9.936, 22.849], [5.485, 8.717, 19.082], [7.32, 4.644, 24.817], [5.571, 4.688, 22.854], [5.573, 0.686, 24.435], [9.33, 3.789, 19.058], [5.441, 4.449, 20.661], [3.928, 8.729, 21.229], [3.822, 1.832, 24.861], [0.323, 3.272, 23.335], [0.302, 2.212, 15.237], [2.015, 4.764, 20.827], [2.07, 4.683, 22.853], [8.934, 6.547, 19.703], [3.824, 8.521, 23.332], [2.073, 2.157, 23.044], [5.572, 7.409, 23.05], [2.07, 9.932, 22.848], [4.046, 7.375, 19.556], [9.182, 4.778, 20.701], [0.32, 9.891, 24.801], [0.323, 7.084, 24.861], [2.286, 8.406, 19.328], [8.697, 9.061, 18.891], [0.323, 8.521, 23.331], [1.776, 1.194, 19.756], [7.322, 3.277, 23.338], [7.265, 7.578, 19.298], [7.324, 7.085, 24.864], [3.823, 3.272, 23.335], [0.367, 3.444, 21.102], [3.697, 2.043, 19.074], [0.324, 1.832, 24.86], [9.071, 5.938, 24.438], [5.574, 2.159, 23.049], [5.915, 6.185, 19.799], [9.688, 4.954, 14.44], [5.573, 5.937, 24.439], [9.072, 2.16, 23.047], [0.321, 4.642, 24.806], [5.238, 3.208, 19.122], [0.158, 2.352, 19.054], [3.674, 3.359, 21.194], [2.072, 7.406, 23.046], [2.444, 4.582, 16.486], [7.322, 8.526, 23.335], [7.644, 10.485, 14.748], [10.213, 0.446, 14.471], [0.494, 2.226, 17.164], [3.869, 10.11, 15.063], [7.593, 7.301, 15.908], [2.455, 5.103, 17.878], [3.638, 5.916, 20.844], [0.974, 3.923, 14.41], [9.482, 0.825, 19.301], [3.72, 1.078, 15.675], [10.481, 7.762, 16.11], [2.421, 3.792, 18.867], [9.082, 3.176, 14.972], [0.139, 6.308, 15.728], [2.396, 1.65, 15.113], [8.948, 8.928, 13.523], [3.683, 1.052, 17.219], [1.138, 1.336, 11.918], [8.045, 0.367, 17.232], [1.758, 0.022, 11.803], [0.673, 8.618, 15.015], [0.952, 9.385, 12.517], [8.3, 0.062, 18.683], [7.167, 7.002, 17.338], [3.692, 5.982, 18.08], [3.382, 3.905, 14.406]]}, "structure_after_r2SCAN": {"cell_angstrom": [10.5, 10.5, 30.0], "elements": "O Si O O O O O O O O O O O Si Si Si O O Si Si O O O O Si Si O Si Si O Si O Si O O O O Si O Si Si O O O Si O O O O O Si O O O O O O O Si O Si O Si O O Si Si Si Si O O O Hf O O Hf Hf O O O O O O O O O O O O Hf O O O Hf O Hf O O O O O O Hf O Hf O O Hf Hf Hf O O Hf O O O Hf Hf O O O O Hf O Hf Hf O Hf O Hf O Hf O O Hf Hf O O O Hf O O O Hf La O O O P P O O O P P O O O O O O O O P O O P O O La", "tags": "01100111000100001100110111110001100100111000001010010110000111100011001111121122222111212221111211212221112211212222112211212122112221122211121211111111111111111111111111", "positions_angstrom": [[9.02, 7.674, 6.018], [10.757, 8.833, 13.735], [3.36, 7.074, 10.696], [6.569, 7.898, 8.628], [5.704, 0.952, 7.669], [3.866, 7.979, 13.249], [7.268, 6.001, 12.626], [2.625, 1.908, 9.387], [7.184, 9.766, 6.08], [5.627, 4.313, 5.452], [6.888, 3.154, 7.336], [1.352, 3.538, 11.162], [9.786, 10.264, 5.977], [10.114, 6.482, 6.356], [3.222, 9.884, 6.298], [6.782, 3.162, 5.708], [5.999, 9.833, 13.041], [4.601, 5.605, 12.577], [4.653, 4.762, 6.717], [9.652, 3.538, 5.992], [5.971, 5.946, 10.387], [0.991, 6.085, 10.554], [3.261, 10.345, 7.85], [5.848, 2.944, 9.649], [6.088, 4.992, 13.125], [2.372, 6.218, 9.725], [1.971, 10.107, 10.348], [6.967, 6.905, 11.342], [9.175, 4.836, 8.614], [6.327, 1.685, 5.218], [5.993, 0.391, 6.146], [7.198, 9.977, 10.304], [4.464, 9.468, 13.403], [0.166, 2.249, 5.851], [3.303, 5.57, 6.293], [10.08, 4.95, 12.547], [5.41, 5.811, 7.683], [2.508, 6.942, 6.71], [5.699, 1.191, 11.447], [5.462, 2.73, 11.186], [7.744, 8.77, 9.378], [2.224, 7.022, 8.302], [3.272, 8.268, 6.218], [9.987, 6.098, 7.948], [8.67, 9.215, 6.508], [1.891, 0.118, 5.677], [8.178, 7.639, 10.542], [4.352, 3.371, 7.554], [6.265, 3.625, 12.232], [10.084, 5.055, 5.546], [0.534, 0.724, 6.38], [9.677, 4.308, 10.025], [1.067, 7.062, 5.998], [5.32, 1.658, 15.015], [5.725, 4.62, 14.6], [8.748, 9.251, 8.13], [8.274, 3.358, 5.136], [9.363, 3.619, 7.576], [5.638, 2.512, 8.143], [3.868, 3.053, 11.389], [6.86, 0.128, 11.793], [5.721, 7.904, 11.63], [0.256, 4.741, 11.131], [4.597, 10.316, 5.578], [0.81, 0.624, 8.01], [6.348, 6.304, 8.883], [2.665, 3.264, 10.286], [4.342, 7.086, 11.972], [2.168, 0.381, 8.899], [7.698, 5.417, 8.878], [8.129, 0.577, 12.596], [2.917, 4.682, 9.477], [1.01, 6.902, 19.373], [9.396, 7.584, 15.956], [7.803, 7.865, 20.956], [2.77, -0.012, 24.21], [2.9, 9.296, 20.483], [1.165, 5.442, 20.822], [4.52, 6.387, 24.641], [4.519, 9.194, 24.582], [8.018, 9.196, 24.59], [8.021, 1.138, 24.64], [4.52, 3.945, 24.587], [7.097, 7.764, 15.118], [8.045, 3.277, 20.919], [2.04, 5.232, 18.513], [9.76, 3.991, 22.634], [0.954, 7.486, 17.318], [9.769, 6.713, 22.826], [9.769, -0.009, 24.212], [6.268, 9.239, 22.628], [3.494, -0.186, 12.35], [7.613, -0.073, 19.462], [6.387, 9.259, 20.541], [1.159, 8.242, 20.833], [2.77, 5.239, 24.214], [8.399, 5.511, 14.963], [4.756, -0.066, 20.218], [9.759, 9.24, 22.628], [6.143, 8.087, 18.89], [8.018, 3.947, 24.595], [6.269, 3.991, 22.633], [6.271, -0.01, 24.213], [10.14, 3.253, 18.792], [6.15, 3.834, 20.445], [4.6, 8.029, 21.011], [4.52, 1.135, 24.64], [1.021, 2.576, 23.114], [0.794, 1.589, 14.901], [2.661, 4.115, 20.614], [2.768, 3.987, 22.631], [9.638, 5.952, 19.471], [4.522, 7.825, 23.111], [2.771, 1.46, 22.822], [6.27, 6.712, 22.828], [2.767, 9.236, 22.627], [4.729, 6.715, 19.33], [9.878, 4.138, 20.47], [1.018, 9.195, 24.579], [1.021, 6.387, 24.64], [2.975, 7.792, 19.086], [9.093, 8.585, 18.569], [1.02, 7.824, 23.11], [2.4, 0.529, 19.53], [8.02, 2.581, 23.117], [7.955, 6.964, 19.094], [8.021, 6.389, 24.642], [4.521, 2.576, 23.114], [1.05, 2.786, 20.891], [4.384, 1.488, 19.058], [1.022, 1.136, 24.639], [9.769, 5.241, 24.217], [6.272, 1.463, 22.828], [6.593, 5.579, 19.628], [10.015, 4.316, 14.403], [6.271, 5.24, 24.218], [9.77, 1.464, 22.826], [1.019, 3.945, 24.585], [5.944, 2.614, 18.918], [0.828, 1.692, 18.738], [4.346, 2.675, 20.945], [2.77, 6.71, 22.824], [2.856, 4.097, 16.3], [8.02, 7.83, 23.114], [8.081, 10.032, 14.666], [10.65, -0.306, 14.608], [0.988, 1.584, 16.84], [4.313, 9.825, 14.998], [7.993, 6.745, 15.747], [3.117, 4.486, 17.702], [4.309, 5.241, 20.613], [1.346, 3.442, 14.21], [9.996, 0.305, 19.013], [4.237, 0.794, 15.597], [10.884, 7.066, 15.994], [3.062, 3.146, 18.624], [9.512, 2.476, 14.796], [0.449, 5.576, 15.772], [2.913, 1.327, 15.01], [9.3, 8.438, 13.34], [4.234, 0.696, 17.119], [1.34, 1.052, 12.451], [8.398, -0.036, 17.048], [1.981, -0.172, 11.928], [1.053, 7.77, 14.77], [1.334, 9.021, 12.468], [8.752, -0.41, 18.46], [7.616, 6.358, 17.165], [4.405, 5.281, 17.852], [3.715, 3.544, 14.21]]}, "run_times": ["melt and quench of 2 cells with the learned potential PET-MAD, 64 runs (170 atoms): 2,454 to 5,757 s each on 4 vCPUs (AMD EPYC, Intel Xeon).", "r²SCAN relaxation, 128 runs (170 atoms): 108 to 1,222 s each on 16 vCPUs (AMD EPYC, Intel Xeon).", "HSE06 single point, 4 runs (170 atoms): 408 to 921 s each on 16 vCPUs (AMD EPYC, Intel Xeon)."]}